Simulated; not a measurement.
{"formula": "Er5Ni3Al3Ge4", "space_group": "Pmmn", "property": "Bader charges", "method": {"name": "r²SCAN, with Bader's analysis of the density", "program": "our DFT code", "known_error": "In our tests on ten compounds of lanthanides with 4f in the core, our DFT code's charge on the lanthanide was 0.03 to 0.08 e higher than VASP's, and no other element's differed by more."}, "notes": ["Sites are numbered by element in the order of the structure's list, and are given only where an element's atoms differ by 0.05 e or more.", "A Bader charge is not an oxidation state: in a salt it's usually smaller, and in an alloy it also counts how the atoms share the space.", "Our own script averages the atoms' charges, and gives any maximum of the density on a bond between two like atoms of a non-metal or metalloid to those atoms.", "Electrons between the atoms, as in an electride, count as an atom's unless the density has a maximum there.", "The remaining notes are on the crystal's structure and ground state.", "Er is calculated as trivalent, with its 4f electrons held in the core, so their moment and levels are left out. Its PAW file is pslibrary's, regenerated with an added f projector that was set by agreement with VASP."], "values": {"mean_charges_e": {"Er": 1.5, "Ni": -1.16, "Al": 0.75, "Ge": -1.56}, "charges_of_unlike_sites_e": {"Er1": 1.47, "Er2": 1.48, "Er3": 1.53, "Ni1": -2.34, "Ni2": -0.58, "Al1": 0.85, "Al2": 0.69, "Ge1": -1.28, "Ge2": -1.84}, "mean_basin_volumes_Å3": {"Er": 15.7, "Ni": 18.1, "Al": 13.6, "Ge": 23.9}}, "structure": {"origin_choice": 2, "cell": {"a": 4.155, "b": 18.991, "c": 6.829}, "sites": [["Er", "2a", 0.25, 0.25, 0.1117], ["Er", "4e", 0.25, 0.0707, 0.9984], ["Er", "4e", 0.25, 0.1187, 0.4939], ["Ni", "2a", 0.25, 0.25, 0.7036], ["Ni", "4e", 0.25, 0.5259, 0.6698], ["Al", "2b", 0.25, 0.75, 0.5287], ["Al", "4e", 0.25, 0.6782, 0.1859], ["Ge", "4e", 0.25, 0.5384, 0.2996], ["Ge", "4e", 0.25, 0.6459, 0.7918]], "relaxed_in": "r²SCAN", "starting_structure": "a measured one from the Crystallography Open Database"}, "ground_state": {"method": "r²SCAN", "program": "our DFT code", "energy_above_hull_meV_per_atom": 10, "magnetic_order_without_4f_moments": "none"}, "run_times": {"this_property": ["Our DFT code, r²SCAN single point with Bader charges (30 atoms, 180 k-points): 79 s on 16 vCPUs (AMD EPYC)."]}}